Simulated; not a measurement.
{"formula": "ScPO4", "space_group": "P6_422", "property": "relaxed structure and formation energy", "method": {"name": "r²SCAN", "program": "dft", "known_error": "On oxides and halides in our tests, it missed measured formation enthalpies by 0.07 eV per atom and volumes by 1% on average. Its competing phases and elements may have used any of our builds. Put on one zero, their energies agreed within 0.13 meV per atom in nine of ten, but about one magnetic run in fifty ended in another state."}, "notes": ["A learned potential took the relaxation's first steps, and DFT finished it. No distortion of lower symmetry was looked for, except any that an order of spins or orbitals brings, so the crystal may be unstable against one.", "The hull is built from a list of measured and predicted phases of these elements, in the same method. Most of those were relaxed by a learned potential and then loosely by DFT, which in a few left the potential's cell as it was.", "In our tests the cohesive energies of 22 transition metals missed by 0.4 eV per atom on average, and a compound carries its elements' errors in proportion.", "The formation energy is relative to hcp Sc (ferromagnetic in r²SCAN, unlike the real metal; the moments lower that metal by about 40 meV per Sc atom), black P (measured enthalpies usually start from red P or else from white P, which lies higher) and O₂ molecules.", "The gap in r²SCAN is typically 20 to 30% too narrow, by our tests."], "values": {"formation_energy_eV_per_atom": -3.008, "energy_above_hull_meV_per_atom": 156, "cohesive_energy_eV_per_atom": 6.14, "band_gap_eV": 5.73, "gap_is_direct": true, "least_direct_gap_eV": 5.73, "density_g_per_cm3": 2.17, "volume_Å3_per_atom": 17.81, "magnetic_order": "none", "dimensions_of_bonding": 3, "is_polar": false, "nearest_neighbours_Å": {"P–O": 1.53, "Sc–O": 1.96}, "neighbours": {"Sc": "4 O at 1.96 Å [ScO₄ tetrahedron, angles 107 to 114°]", "P": "4 O at 1.53 Å", "O": "1 P at 1.53 Å and 1 Sc at 1.96 Å (P–O–Sc 158°)"}, "lowest_mixture_of_other_formulas": [{"formula": "ScP3O9", "space_group": "I-43d", "share_of_atoms": 0.542, "formation_energy_eV_per_atom": -2.686, "structure_is_from": "the Materials Project"}, {"formula": "Sc3O3(PO4)", "space_group": "R3m", "share_of_atoms": 0.458, "formation_energy_eV_per_atom": -3.4, "structure_is_from": "OQMD"}], "energy_above_that_mixture_meV_per_atom": 6}, "measured": ["Measured on ScPO4 (I41/amd): band gap 7.2 eV.", "Measured on ScPO4 (pretulite, I41/amd): density 3.71 g/cm³ (calculated from X-ray cell).", "Measured on ScPO4 (tetragonal, I41/amd): density 3.7 g/cm³.", "Measured on ScPO4 (I41/amd): optical gap 7.0 eV (single crystal, excitonic).", "Measured on ScPO4 (I41/amd): volume 10.43 Å³/atom (diffraction)."], "structure": {"cell": {"a": 5.501, "c": 12.234}, "sites": [["Sc", "3c", 0.5, 0, 0], ["P", "3d", 0.5, 0, 0.5], ["O", "12k", 0.1842, 0.4297, 0.7612]], "relaxed_in": "r²SCAN", "before_relaxation": {"source": "a calculated one from the Open Quantum Materials Database", "space_group": "P6_422", "cell": {"a": 5.432, "c": 12.27}, "sites": [["Sc", "3c", 0.5, 0, 0], ["P", "3d", 0.5, 0, 0.5], ["O", "12k", 0.1832, 0.4243, 0.7612]]}}, "notes_on_the_results": {"notes": ["Through its 4 O, Sc shares corners with 4 P. Through its 4 O, P shares corners with 4 Sc.", "The crystal lies 156 meV per atom above another structure of this formula, a measured one (COD 9001949) in space group I4_1/amd. That structure has a formation energy of −3.164 eV per atom and 10.5 Å³ per atom, and is listed with 12 atoms in its primitive cell. On its own mesh of k-points, that structure's gap is 5.2 eV in r²SCAN.", "No moments survive from a start with parallel spins.", "The band gap is direct, at Γ."]}, "run_times": {"relaxation_and_ground_state": ["The learned potential PET-MAD, first guess at the structure, which DFT may not use (18 atoms): 12 s on 4 vCPUs (Intel Xeon).", "r²SCAN single point, 2 runs (18 atoms): 24 s (147 k-points) and 34 s (50 k-points, spin-polarised) on 4 vCPUs (Intel Xeon).", "r²SCAN relaxation (18 atoms, 50 k-points, 4 steps): 23 s on 4 vCPUs (Intel Xeon).", "r²SCAN single point with band energies, 2 runs (18 atoms, 32 k-points): 17 s (bands at 4 k-points) and 39 s (bands at 36 k-points) on 4 vCPUs (Intel Xeon).", "Together these used 9.9 vCPU-minutes."]}}